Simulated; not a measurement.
{"formula": "Y2Pt3Al9", "space_group": "C2/c", "property": "Bader charges", "method": {"name": "r²SCAN, with Bader's analysis of the density", "program": "our DFT code", "known_error": "In our tests on over 100 crystals, our DFT code's and VASP's mean charges of an element differed by 0.01 e in the median, and by about 0.3 e at most, in perchlorates, where our DFT code's match a calculation with all the electrons."}, "notes": ["Sites are numbered by element in the order of the structure's list, and are given only where an element's atoms differ by 0.05 e or more.", "A Bader charge is not an oxidation state: in a salt it's usually smaller, and in an alloy it also counts how the atoms share the space.", "Our own script averages the atoms' charges, and gives any maximum of the density on a bond between two like atoms of a non-metal or metalloid to those atoms.", "Electrons between the atoms, as in an electride, count as an atom's unless the density has a maximum there.", "The values leave out spin–orbit coupling."], "caution": "The crystal's structure or ground state is in some doubt; see the notes after the results.", "structure": {"cell": {"a": 13.206, "b": 7.595, "c": 10.379, "beta": 115.13}, "sites": [["Y", "8f", 0.1691, 0.0841, 0.2496], ["Pt", "4c", 0.25, 0.25, 0], ["Pt", "8f", 0.0854, 0.2429, 0.5001], ["Al", "4e", 0, 0.3735, 0.25], ["Al", "8f", 0.059, 0.0835, 0.9259], ["Al", "8f", 0.1029, 0.3154, 0.7483], ["Al", "8f", 0.1026, 0.4158, 0.0588], ["Al", "8f", 0.2254, 0.417, 0.4288]], "relaxed_in": "r²SCAN", "starting_structure": "a calculated one from the Alexandria database"}, "values": {"mean_charges_e": {"Y": 1.45, "Pt": -4.65, "Al": 1.23}, "charges_of_unlike_sites_e": {"Al1": 0.96, "Al2": 1.35, "Al3": 0.94, "Al4": 1.44, "Al5": 1.32}, "mean_basin_volumes_Å3": {"Y": 15.8, "Pt": 37.1, "Al": 10.3}}, "ground_state": {"method": "r²SCAN", "program": "our DFT code", "energy_above_hull_meV_per_atom": 41, "magnetic_order": "ferromagnetic"}, "notes_on_the_results": {"notes": ["The remaining notes are on the crystal's structure and ground state.", "DFT often gives a metal weak moments that the real one lacks, so this one's may not be real."]}, "run_times": {"this_property": ["Our DFT code, r²SCAN single point with Bader charges (28 atoms, 200 k-points, spin-polarised): 2.2 min on 16 vCPUs (AMD EPYC)."]}}